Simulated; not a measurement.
{"formula": "ThNI", "space_group": "P4/nmm", "property": "point defect", "of": {"defect": "O on I's site"}, "method": {"name": "HSE06 supercell at one k-point, with the atoms held where r²SCAN+rVV10 left them after a search in PBEsol, and corrected for its size", "program": "VASP 6.6.1, with our DFT code for the band gap and the permittivities, and pydefect 0.10.1 for the correction", "known_error": "Only two deep acceptors' levels were checked, which were 0.06 and 0.13 eV deeper than measured."}, "notes": ["Charges from +1 to −1 were calculated, in a supercell of 48 atoms whose images lie 11.6 Å apart. There, at one k-point, VASP relaxed eight defect structures with PBEsol, and then, with r²SCAN+rVV10, the best at each charge that the defect held. A relaxation stops, often at its first step in the second functional, once it is predicted to gain under 4 meV more in the first or 8 meV in the second, and that gain is counted. One that runs out of steps may have up to 50 meV left. The size correction (after Kumagai and Oba) uses a static permittivity of 7 to 22 by axis.", "The remaining notes are on the crystal's structure and ground state.", "The gap in r²SCAN+rVV10 is typically 20 to 30% too narrow, by our tests.", "With spin–orbit coupling a gap in r²SCAN+rVV10 is usually too narrow, so it needn't be nearer the real one than the gap without."], "caution": "Some of these results are doubtful; see the notes after them.", "values": {"host_band_gap_eV": 3.71, "stable_charges": [1, -1], "transition_levels": [{"charges": "+1/-1", "above_valence_band_eV": 1.17, "below_conduction_band_eV": 2.55}]}, "structure": {"origin_choice": 2, "cell": {"a": 4.108, "c": 9.267}, "sites": [["Th", "2c", 0.25, 0.25, 0.1227], ["N", "2a", 0.75, 0.25, 0], ["I", "2c", 0.25, 0.25, 0.6643]], "relaxed_in": "r²SCAN+rVV10", "starting_structure": "a calculated one from the Materials Project"}, "ground_state": {"method": "r²SCAN+rVV10", "program": "our DFT code", "energy_above_hull_meV_per_atom": 0, "magnetic_order": "none"}, "notes_on_the_results": {"notes": ["VASP then ran HSE06 on four of the defect's structures and on the perfect cell, with the atoms held. Those are the states that were stable in r²SCAN or might become so, and the hybrid hasn't tested any other charge. The valence-band top is the perfect cell's highest level, moved by r²SCAN's step from its k-point to the true top, and the gap of 3.7 eV is HSE06's by our DFT code. These values leave out spin–orbit coupling, which narrows the ground state's gap by 0.24 eV.", "As the Fermi level rises through the gap, the defect's charge goes from +1 to −1. (+1/−1) lies 1.17 eV above the valence-band top and 2.55 eV below the conduction-band bottom. It takes more than one electron at once (negative U), and there the charge 0 lies 0.58 eV higher.", "Counting from the valence-band top, the study from r²SCAN+rVV10's energies, in the same gap, has (+1/−1) at 1.00 eV.", "At a charge of −1, it has 3 Th at 2.24 to 3.60 Å, 4 N at 2.65 to 3.88 Å and 3 I at 3.34 to 4.26 Å, where I had 5 Th at 3.51 to 4.25 Å, 4 N at 3.73 Å and 8 I at 4.11 to 4.21 Å, and lies 1.5 Å off the site. At a charge of +1, it has 4 N at 1.52 to 3.39 Å, 3 Th at 2.39 to 2.61 Å and 1 I at 3.53 Å, where I had 5 Th at 3.51 to 4.25 Å, 4 N at 3.73 Å and 8 I at 4.11 to 4.21 Å, and lies 2.1 Å off the site.", "At a charge of +1, HSE06 leaves a force of 1.0 eV/Å, net of any in the perfect cell, on an atom, so that state might gain up to some tenths of an eV by relaxing.", "Much of the conduction-band bottom lies on Th, whose 5f levels r²SCAN+rVV10 misplaces, so the defect's levels are less sure than usual.", "At a charge of +1 it has moved so far that it is really an interstitial beside a vacancy. Only the nearest neighbours are listed, so longer bonds may be left out.", "HSE06 often makes so wide a gap too narrow, by a few tenths of an eV or, in the widest, by over 2 eV, so levels may lie further from one edge or both than is given, and one just inside the true gap may be missed."]}, "run_times": {"this_property": ["Our DFT code, r²SCAN single point, 2 runs (6 atoms): 3 s (64 k-points) and 8 s (256 k-points) on 4 vCPUs (Intel Xeon).", "Our DFT code, r²SCAN single point with band energies, 3 runs (6 atoms): from 4 s (64 k-points, bands at 10 k-points) to 9 s (64 k-points, bands at 55 k-points) on 4 vCPUs (Intel Xeon), summing to 18 s.", "Our DFT code, HSE06 single point with band energies (6 atoms, 36 k-points, bands at 2 k-points): 18 s on 16 vCPUs (Intel Xeon).", "Our DFT code, r²SCAN DFPT Γ-point phonons, permittivity and Born charges with their ground state (6 atoms, 64 k-points, 64-point k-mesh for the field's response in a reduced basis): 2.0 min on 4 vCPUs (Intel Xeon).", "pydefect, finite-size charge corrections, 12 runs: 2 to 3 s each on 4 vCPUs (AMD EPYC), summing to 30 s.", "Its runs, timed or not, include those on the perfect crystal, and the semilocal search for the defect's structures."]}}